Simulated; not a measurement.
{"formula": "SiOF2", "space_group": "Pbcm", "property": "electric field gradients and quadrupole couplings", "method": {"name": "r²SCAN+rVV10", "program": "dft", "known_error": "In our tests on 74 crystals, 83 quadrupole couplings of various elements lay typically 10% from the measured ones, and within 25% four times in five, though small ones can be far off."}, "notes": ["The gradients are for atoms at rest. Vzz is the tensor's principal value of largest size. A coupling is the size of eQVzz/h, for the isotope's tabulated quadrupole moment Q (Stone, IAEA, INDC(NDS)-0833, 2021). A site's number counts its element's sites in the structure's order.", "The remaining notes are on the crystal's structure and ground state.", "The gap of a halide in r²SCAN+rVV10 is typically 25 to 35% too narrow, by our tests."], "caution": "Some of these results are doubtful; see the notes after them.", "structure": {"cell": {"a": 7.021, "b": 5.553, "c": 5.321}, "sites": [["Si", "4d", 0.2318, 0.1085, 0.25], ["O", "4c", 0.2895, 0.25, 0], ["F", "4d", 0.0097, 0.0616, 0.25], ["F", "4d", 0.3325, 0.8566, 0.25]], "relaxed_in": "r²SCAN+rVV10", "starting_structure": "a calculated one from the Open Quantum Materials Database"}, "values": {"sites": {"Si": {"Vzz_1e21_V_per_m2": -1.77, "asymmetry": 0.98}, "O": {"Vzz_1e21_V_per_m2": 9.98, "asymmetry": 0.1, "Vzz_axis": "at 15° to its shortest bond (to Si)", "isotope": "17O", "quadrupole_coupling_size_MHz": 6.18, "highest_NQR_line_MHz": 1.85}, "F1": {"Vzz_1e21_V_per_m2": 11.3, "asymmetry": 0.02}, "F2": {"Vzz_1e21_V_per_m2": 11.2, "asymmetry": 0.09}}}, "ground_state": {"method": "r²SCAN+rVV10", "program": "dft", "energy_above_hull_meV_per_atom": 11, "magnetic_order": "none"}, "notes_on_the_results": {"notes": ["Among the atoms of O, Vzz lies along 2 different directions.", "By Löwdin's projections, O's p orbital along the axis of Vzz holds 1.59 electrons, and the two across it 1.82 each on average. These counts move charge from anions to cations, so they compare only between sites with like neighbours, and to about 0.03 electron. In our tests such counts followed large changes of a gradient, but not always those of about 10%.", "Where the asymmetry is near 1, Vzz's sign and axis say little.", "The remaining notes are on the crystal's structure and ground state.", "The crystal lies 11 meV per atom above another structure of this formula, one from our own calculations in space group P2_12_12_1."]}, "run_times": {"this_property": ["r²SCAN+rVV10 single point with electric field gradients (16 atoms, 200 k-points): 26 s on 4 vCPUs (Intel Xeon).", "r²SCAN+rVV10 single point (16 atoms, 200 k-points): 36 s on 4 vCPUs (Intel Xeon).", "Together these used 4.1 vCPU-minutes."]}}